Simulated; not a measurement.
{"material": "WSi₂N₄ on SnS₂", "family": "stacked monolayers of unlike semiconductors", "design": {"first": "SnS2", "second": "WSi2N4"}, "what": "The band offsets of one monolayer on another. The barrier for an electron is the second sheet's conduction edge less the first's, and for a hole the first's valence edge less the second's. Where a sheet's two faces are of different elements, the one named last faces the other sheet. A polar sheet's free structure may be given either way up. No sheet's stability was tested. Structures are Cartesian, in Å.", "method": "Each free sheet is relaxed in r²SCAN+rVV10 within its structure type, after a rough relaxation in PBEsol. Its band edges against the vacuum are HSE06's, with r²SCAN's shift by spin–orbit coupling. A slightly strained common cell, relaxed in r²SCAN+rVV10, adds the dipole that joining makes. It stands for a twisted or incommensurate stack, on which the spacing and binding depend. The sheets' mixing of states and screening of each other are left out, as are excitons, and an alloy is one ordered cell. All is in VASP, without spin polarisation.", "check_against_measurements": {"summary": "No barrier for electrons was scored against a measurement in this family. Five between dichalcogenides of Mo, W or Pt were missed by 0.07 eV on average (Baranowski 2017, Li 2021, Catanzaro 2023, Zhao 2024, Zhang 2025). The one that was found for another sheet, from MoS₂ into BN, is converted from two measurements for holes that disagree (Xing 2020, Huberich 2026), and the calculation is 1.3 eV under their mean. The barrier for holes failed its check, mostly through doubtful measurements that it missed by up to 2.8 eV, as from WSe₂ into SnS₂ (Zribi 2019). It was 0.4 to 0.5 eV too small into BN from three dichalcogenides (Ulstrup 2019, Sushko 2020, Magorrian 2022), and 0.4 too large from MoSe₂ into PbI₂ (Xiao 2020). From WS₂ into GaS it is 0.97 eV, against 0.58 for stoichiometric GaS and 0.92 for a sulphur-poor film (Lu 2021). The least change below is a guess from those misses. No binding energy was checked.", "properties": {"barrier for electrons": {"bar": "unchecked", "least_change_taken_as_resolved": "0.6 eV"}}, "failed": {"barrier for holes": "an error in a change of 1.12 eV, against a bar of 0.35 and 1.07 for predicting no change, mostly through three doubtful measurements among nine"}}, "first": {"name": "SnS2", "formula": "SnS2", "structure_type": "octahedra, like CdI₂", "edges_against_the_facing_vacuum_eV": {"r2SCAN": {"valence": -7.094, "conduction": -5.125}, "HSE06": {"valence": -7.396, "conduction": -4.936}, "HSE06_with_spin_orbit_shift": {"valence": -7.391, "conduction": -4.934}}, "edges_in_this_cell's_zone": ["0.28 Å⁻¹ from Γ", "M"], "gap_eV": 2.457, "least_direct_gap_eV": 2.74, "vacuum_rise_from_far_to_facing_side_eV": 0.0, "before_relaxing": {"symbols": ["S", "Sn", "S"], "cell": [[3.4892, 0.0, 0.0], [-1.7446, 3.021736, 0.0], [0.0, 0.0, 16.753491]], "positions": [[-0.0, 2.014491, 7.0], [0.0, 0.0, 8.376745], [1.7446, 1.007245, 9.753491]]}, "relaxed": {"symbols": ["S", "Sn", "S"], "cell": [[3.656027, 0.0, 0.0], [-1.828014, 3.166213, 0.0], [0.0, 0.0, 16.933342]], "positions": [[-0.0, 2.110808, 7.0], [-0.0, 0.0, 8.466671], [1.828014, 1.055404, 9.933342]]}}, "second": {"name": "WSi2N4", "formula": "WSi2N4", "structure_type": "seven planes, like MoSi₂N₄", "edges_against_the_facing_vacuum_eV": {"r2SCAN": {"valence": -5.199, "conduction": -2.913}, "HSE06": {"valence": -5.583, "conduction": -2.824}, "HSE06_with_spin_orbit_shift": {"valence": -5.598, "conduction": -2.868}}, "edges_in_this_cell's_zone": ["Γ", "K"], "gap_eV": 2.73, "least_direct_gap_eV": 2.76, "vacuum_rise_from_far_to_facing_side_eV": 0.0, "before_relaxing": {"symbols": ["N", "Si", "N", "W", "N", "Si", "N"], "cell": [[2.9484, 0.0, 0.0], [-1.4742, 2.553389, 0.0], [0.0, 0.0, 21.318539]], "positions": [[1.4742, 0.85113, 7.0], [0.0, 1.70226, 7.643982], [0.0, 1.70226, 9.463982], [0.0, 0.0, 10.659269], [0.0, 1.70226, 11.854557], [0.0, 1.70226, 13.674557], [1.4742, 0.85113, 14.318539]]}, "relaxed": {"symbols": ["N", "Si", "N", "W", "N", "Si", "N"], "cell": [[2.895136, 0.0, 0.0], [-1.447568, 2.507261, 0.0], [0.0, 0.0, 20.969224]], "positions": [[1.447568, 0.835754, 7.0], [0.0, 1.671507, 7.492922], [0.0, 1.671507, 9.227917], [0.0, -0.0, 10.484612], [0.0, 1.671507, 11.741307], [0.0, 1.671507, 13.476302], [1.447568, 0.835754, 13.969224]]}}, "alignment": "type II, with electrons in SnS₂ and holes in WSi₂N₄, 0.77 eV apart", "barriers_from_first_into_second_eV": {"electron": 1.961, "hole": -1.687}, "stack": {"principal_strains": [[0.0241, 0.0241], [-0.0224, -0.0224]], "spacing_A": 3.375, "rigid_binding_meV_per_A2": 16.19, "rise_of_second_sheet_by_the_dipole_eV": -0.105, "before_relaxing": {"symbols": ["S", "Sn", "S", "S", "Sn", "S", "S", "Sn", "S", "S", "Sn", "S", "N", "Si", "N", "W", "N", "Si", "N", "N", "Si", "N", "W", "N", "Si", "N", "N", "Si", "N", "W", "N", "Si", "N", "N", "Si", "N", "W", "N", "Si", "N", "N", "Si", "N", "W", "N", "Si", "N", "N", "Si", "N", "W", "N", "Si", "N", "N", "Si", "N", "W", "N", "Si", "N"], "cell": [[7.487951, 0.0, 0.0], [-3.743976, 6.484756, 0.0], [0.0, 0.0, 27.097566]], "positions": [[0.0, 2.161585, 7.0], [0.0, 0.0, 8.466671], [1.871988, 1.080792, 9.933342], [-1.871988, 5.403963, 7.0], [-1.871988, 3.242378, 8.466671], [0.0, 4.32317, 9.933342], [3.743976, 2.161585, 7.0], [3.743975, 0.0, 8.466671], [5.615964, 1.080792, 9.933342], [1.871987, 5.403963, 7.0], [1.871987, 3.242378, 8.466671], [3.743976, 4.32317, 9.933342], [2.984268, 3.566777, 20.097566], [4.053975, 2.331586, 19.604644], [4.053975, 2.331586, 17.869649], [4.588829, 3.875575, 16.612954], [4.053975, 2.331586, 15.356259], [4.053975, 2.331586, 13.621264], [2.984268, 3.566777, 13.128342], [3.519122, 0.787596, 20.097566], [0.844853, 6.037161, 19.604644], [0.844853, 6.037161, 17.869649], [5.123683, 1.096394, 16.612954], [0.844853, 6.037161, 15.356259], [0.844853, 6.037161, 13.621264], [3.519122, 0.787596, 13.128342], [0.309999, 4.49317, 20.097566], [1.379707, 3.257979, 19.604644], [1.379707, 3.257979, 17.869649], [1.91456, 4.801969, 16.612954], [1.379707, 3.257979, 15.356259], [1.379707, 3.257979, 13.621264], [0.309999, 4.49317, 13.128342], [0.844853, 1.713989, 20.097566], [1.914561, 0.478798, 19.604644], [1.914561, 0.478798, 17.869649], [2.449414, 2.022787, 16.612954], [1.914561, 0.478798, 15.356259], [1.914561, 0.478798, 13.621264], [0.844853, 1.713989, 13.128342], [-2.364269, 5.419564, 20.097566], [-1.294561, 4.184373, 19.604644], [-1.294561, 4.184373, 17.869649], [-0.759708, 5.728362, 16.612954], [-1.294561, 4.184373, 15.356259], [-1.294561, 4.184373, 13.621264], [-2.364269, 5.419564, 13.128342], [5.658536, 2.640383, 20.097566], [6.728244, 1.405192, 19.604644], [6.728244, 1.405192, 17.869649], [-0.224854, 2.949181, 16.612954], [6.728244, 1.405192, 15.356259], [6.728244, 1.405192, 13.621264], [5.658536, 2.640383, 13.128342], [2.449414, 6.345958, 20.097566], [3.519121, 5.110767, 19.604644], [3.519121, 5.110767, 17.869649], [0.31, 0.17, 16.612954], [3.519121, 5.110767, 15.356259], [3.519121, 5.110767, 13.621264], [2.449414, 6.345958, 13.128342]]}, "relaxed": {"symbols": ["S", "Sn", "S", "S", "Sn", "S", "S", "Sn", "S", "S", "Sn", "S", "N", "Si", "N", "W", "N", "Si", "N", "N", "Si", "N", "W", "N", "Si", "N", "N", "Si", "N", "W", "N", "Si", "N", "N", "Si", "N", "W", "N", "Si", "N", "N", "Si", "N", "W", "N", "Si", "N", "N", "Si", "N", "W", "N", "Si", "N", "N", "Si", "N", "W", "N", "Si", "N"], "cell": [[7.487951, 0.0, 0.0], [-3.743976, 6.484756, 0.0], [0.0, 0.0, 27.289772]], "positions": [[0.000631, 2.160166, 7.00113], [0.000123, -0.000401, 8.434607], [1.874804, 1.07845, 9.871267], [-1.87239, 5.404365, 7.0], [-1.871742, 3.242173, 8.433675], [-0.002794, 4.321045, 9.866625], [3.743677, 2.162359, 7.001576], [3.742995, 0.000402, 8.433932], [5.615569, 1.082302, 9.871258], [1.871512, 5.404075, 7.001608], [1.872198, 3.242397, 8.434053], [3.744217, 4.325983, 9.870522], [2.984261, 3.567055, 20.289175], [4.053379, 2.331464, 19.771016], [4.053412, 2.33147, 18.042337], [4.588567, 3.875265, 16.766516], [4.054332, 2.330741, 15.490118], [4.054176, 2.331177, 13.760577], [2.982429, 3.564572, 13.24627], [3.518449, 0.787706, 20.28941], [0.844902, 6.037956, 19.770924], [0.844857, 6.037359, 18.042194], [5.123785, 1.096874, 16.76742], [0.845388, 6.038858, 15.492516], [0.846107, 6.038011, 13.763955], [3.520475, 0.786921, 13.241097], [0.310031, 4.493795, 20.289484], [1.379966, 3.258987, 19.770706], [1.3798, 3.257936, 18.042163], [1.914879, 4.802314, 16.766811], [1.37948, 3.257214, 15.493499], [1.379409, 3.2573, 13.765963], [0.311615, 4.494021, 13.256112], [0.845079, 1.714605, 20.289475], [1.913887, 0.478778, 19.770622], [1.913848, 0.478536, 18.041832], [2.449347, 2.022102, 16.766638], [1.914948, 0.47875, 15.488749], [1.914401, 0.479356, 13.75818], [0.84296, 1.715552, 13.244749], [-2.363891, 5.419422, 20.289586], [-1.294355, 4.18413, 19.770669], [-1.29455, 4.184232, 18.041941], [-0.759806, 5.72851, 16.766732], [-1.295539, 4.184402, 15.491765], [-1.29413, 4.184697, 13.762702], [-2.363135, 5.419204, 13.240691], [5.658276, 2.640217, 20.289311], [-0.759421, 1.405282, 19.771154], [-0.759667, 1.405177, 18.04225], [-0.225128, 2.948963, 16.766968], [-0.760781, 1.405302, 15.490077], [-0.760588, 1.405137, 13.760758], [5.658521, 2.641763, 13.241759], [2.449681, 6.346106, 20.289772], [3.519605, 5.110691, 19.770879], [3.519353, 5.110984, 18.04203], [0.310075, 0.169958, 16.765842], [3.519766, 5.110348, 15.489625], [3.519781, 5.109258, 13.759838], [2.450409, 6.344569, 13.243869]]}}, "run_times": ["r²SCAN+rVV10 relaxation of a free sheet in VASP, on 9×9 k-points (3 atoms): 256 s on 16 vCPUs (AMD EPYC).", "r²SCAN and HSE06 bands of a free sheet in VASP, on 18×18 k-points, 2 runs (3 to 7 atoms): 174 to 476 s each on 16 vCPUs (Intel Xeon).", "r²SCAN bands of a free sheet with spin–orbit coupling in VASP, on 36×36 k-points, 2 runs (3 to 7 atoms): 240 to 925 s each on 16 vCPUs (AMD EPYC, Intel Xeon).", "r²SCAN+rVV10 relaxation of a free sheet in VASP, on 11×11 k-points (7 atoms): 219 s on 16 vCPUs (AMD EPYC).", "r²SCAN+rVV10 search for the stack's spacing in VASP, on 3×3 k-points, 2 runs (61 atoms): 1,160 to 1,404 s each on 16 vCPUs (Intel Xeon).", "r²SCAN+rVV10 relaxation of the stack in VASP, on 3×3 k-points, 2 runs (61 atoms): 2,453 to 3,196 s each on 16 vCPUs (Intel Xeon).", "r²SCAN+rVV10 energy and dipole of the stack in VASP, on 3×3 k-points (61 atoms): 463 s on 16 vCPUs (AMD EPYC).", "r²SCAN+rVV10 energy and dipole of the stack's lower sheet in VASP, on 3×3 k-points (12 atoms): 92 s on 16 vCPUs (AMD EPYC).", "r²SCAN+rVV10 energy and dipole of the stack's upper sheet in VASP, on 3×3 k-points (49 atoms): 511 s on 16 vCPUs (Intel Xeon)."]}